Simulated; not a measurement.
{"formula": "Mg2FePt9", "space_group": "P4/mmm", "property": "Bader charges", "method": {"name": "r²SCAN, with Bader's analysis of the density", "program": "our DFT code", "known_error": "In our tests on over 100 crystals, our DFT code's and VASP's mean charges of an element differed by 0.01 e in the median, and by about 0.3 e at most, in perchlorates, where our DFT code's match a calculation with all the electrons."}, "notes": ["Sites are numbered by element in the order of the structure's list, and are given only where an element's atoms differ by 0.05 e or more.", "A Bader charge is not an oxidation state: in a salt it's usually smaller, and in an alloy it also counts how the atoms share the space.", "Our own script averages the atoms' charges, and gives any maximum of the density on a bond between two like atoms of a non-metal or metalloid to those atoms.", "Electrons between the atoms, as in an electride, count as an atom's unless the density has a maximum there.", "The values leave out spin–orbit coupling.", "The remaining notes are on the crystal's structure and ground state.", "r²SCAN puts the magnetic metals Cr, Fe and Co too low in energy beside many of their compounds, so one that has been made can seem unstable, most of all where that element is among its competing phases.", "r²SCAN can give a metal moments that are too large, or that the real one lacks, and can choose the wrong order."], "structure": {"cell": {"a": 3.916, "c": 11.725}, "sites": [["Mg", "2g", 0, 0, 0.3327], ["Fe", "1a", 0, 0, 0], ["Pt", "1c", 0.5, 0.5, 0], ["Pt", "2e", 0, 0.5, 0.5], ["Pt", "2h", 0.5, 0.5, 0.3318], ["Pt", "4i", 0, 0.5, 0.162]], "relaxed_in": "r²SCAN", "starting_structure": "a calculated one from the Alexandria database"}, "values": {"mean_charges_e": {"Mg": 1.66, "Fe": 1.05, "Pt": -0.49}, "charges_of_unlike_sites_e": {"Pt1": -0.32, "Pt2": -0.55, "Pt3": -0.57, "Pt4": -0.45}, "mean_basin_volumes_Å3": {"Mg": 4.9, "Fe": 9.4, "Pt": 17.8}}, "ground_state": {"method": "r²SCAN", "program": "our DFT code", "energy_above_hull_meV_per_atom": 1, "magnetic_order": "antiferromagnetic"}, "run_times": {"this_property": ["Our DFT code, r²SCAN single point with Bader charges (24 atoms, 324 k-points, spin-polarised): 1.7 min on 16 vCPUs (AMD EPYC)."]}}